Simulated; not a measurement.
{"material": "amorphous Si₆₃Ti₂₅B₁₂ oxide", "nominal_atomic_percent": {"B": 4.08, "O": 65.99, "Si": 21.43, "Ti": 8.5}, "how_its_cells_were_made": "The learned potential PET-MAD-S 1.6 cooled 6 melts of about 100 atoms (starting temperature 4200 to 4500 K) at 110 to 120 K/ps, with its pressure corrected to DFT's, to 45% of their starting temperature, and then to 300 K in a few ps. VASP, in r²SCAN+rVV10 without spin, then relaxed each glass's atoms and volume at 0 K. Springs kept the hot anions from pairing. So fast a quench leaves more disorder than a real glass has, and the composition may really crystallise or unmix.", "cell": "Number 2 of 6. One cell's values scatter about the glass's.", "atoms_in_the_cell": {"B": 4, "O": 64, "Si": 21, "Ti": 8}, "structure": {"method": "A learned potential's quench, last relaxed in r²SCAN+rVV10 by our DFT code.", "cubic_cell_side_angstrom": 11.139, "positions_angstrom": {"B": [[7.53, 9.54, 10.16], [5.18, 3.38, 7.58], [3.3, 0.98, 9.93], [8.74, 4.89, 9.15]], "O": [[3.9, 7.75, 2.9], [7.43, 9.97, 8.9], [0.39, 0.12, 8.44], [6.73, 3.94, 4.22], [7.82, 10.37, 0.06], [7.55, 7.0, 2.89], [2.3, 3.55, 1.37], [6.02, 6.12, 10.18], [5.84, 8.7, 1.55], [3.68, 2.23, 10.33], [3.59, 5.07, 10.57], [3.86, 5.27, 3.8], [4.44, 2.22, 1.78], [8.06, 1.6, 9.89], [0.55, 5.06, 8.12], [8.25, 6.15, 0.74], [9.75, 11.12, 2.15], [6.7, 10.43, 6.3], [10.21, 0.3, 5.18], [5.72, 3.62, 10.97], [5.23, 9.79, 4.26], [9.77, 8.42, 1.35], [3.44, 10.19, 2.36], [0.24, 9.1, 5.98], [8.53, 1.93, 3.81], [4.79, 9.5, 9.2], [4.7, 3.48, 6.29], [3.43, 11.09, 10.83], [7.86, 4.07, 8.52], [7.75, 1.37, 1.49], [6.6, 7.63, 7.94], [7.32, 8.17, 10.48], [8.51, 5.8, 5.29], [0.86, 9.9, 1.67], [0.58, 2.69, 9.26], [2.09, 9.43, 9.47], [2.33, 9.95, 6.99], [1.65, 7.27, 7.26], [1.37, 10.66, 4.1], [2.84, 0.76, 8.67], [11.08, 6.06, 5.72], [0.52, 2.11, 6.59], [4.66, 8.69, 6.67], [5.83, 0.96, 11.03], [10.17, 3.7, 4.98], [7.98, 2.43, 6.16], [8.51, 6.23, 9.12], [5.72, 6.78, 5.01], [2.23, 4.87, 6.1], [2.91, 2.76, 3.92], [5.27, 5.95, 1.69], [1.97, 1.13, 2.11], [1.01, 4.92, 10.74], [2.54, 6.05, 1.55], [10.12, 5.73, 3.23], [4.94, 4.42, 8.45], [5.93, 2.3, 7.97], [6.08, 1.3, 4.65], [9.61, 1.8, 7.75], [3.62, 8.56, 0.33], [2.64, 8.18, 5.04], [7.59, 10.66, 3.62], [9.82, 4.39, 9.8], [10.38, 9.19, 3.69]], "Si": [[4.24, 8.92, 1.79], [1.1, 5.81, 6.81], [8.41, 0.65, 2.78], [7.12, 7.01, 9.3], [0.24, 4.27, 9.47], [1.87, 10.61, 8.37], [2.92, 2.41, 2.33], [4.94, 2.25, 0.24], [10.0, 5.29, 4.8], [3.85, 6.18, 2.49], [1.93, 10.73, 2.57], [6.39, 10.81, 4.75], [0.08, 1.68, 8.09], [1.75, 8.59, 6.32], [2.36, 4.86, 0.45], [7.22, 2.47, 4.71], [11.11, 10.15, 4.79], [5.07, 4.76, 10.02], [3.53, 9.57, 10.21], [7.43, 0.81, 0.0], [10.45, 9.66, 2.13]], "Ti": [[3.45, 4.04, 5.09], [6.01, 9.38, 7.75], [9.96, 2.04, 5.76], [7.75, 2.3, 8.22], [6.59, 7.07, 1.12], [4.49, 8.27, 5.01], [6.99, 5.8, 4.33], [9.23, 6.8, 2.05]]}}, "density": {"method": "The volume that VASP's r²SCAN+rVV10 gave after the learned potential's quench.", "known_error": "It was 4% from the measured density (root mean square) in 45 oxide glasses and dense films.", "g_per_cm3": 2.45}, "thermal_conductivity": {"method": "Calculated by the harmonic theory of Allen and Feldman, in r²SCAN+rVV10 without spin, by our plane-wave PAW DFT code. That relaxed the cell's atoms again at its volume, to 0.003 eV/Å, and found its force constants by perturbation theory, at 500 eV and Γ. They were interpolated to 4×4×4 wavevectors, with the long-ranged forces of the Born charges. A mode's diffusivity sums its couplings to the others by the heat flux, and we gave that sum's delta function a Gaussian's standard deviation of 1.5 meV, which is four spacings of the lower half of the modes. The modes have Bose–Einstein statistics, and the structure is frozen at every temperature. Anharmonicity, the long free paths of sound waves, any electrons' heat and a film's interfaces are left out.", "known_error": "It usually reads low, and it failed its check on films. For about 55 bulk oxide glasses at room temperature, it gave a median 0.8 of the measured value, and 0.65 to 1.1 for eight in ten. About a quarter of those were measured as diffusivities, which we multiplied by our own heat capacities. For 19 oxide and nitride films the median was 0.8 too, but that range was 0.5 to 1.6, and it predicted the changes between one laboratory's films no better than assuming none. In–Zn and In–Ga–Zn oxides read 0.45 to 0.75, and no oxide of Hf or Zr could be checked. Other temperatures are nearly unchecked, and the cold values can be much lower still, as Si₃N₄'s was at 100 K.", "at_300_k_w_per_m_k": 0.791, "along_x_y_and_z_at_300_k_w_per_m_k": [0.711, 0.849, 0.812], "by_temperature_w_per_m_k": {"100 K": 0.408, "150 K": 0.557, "200 K": 0.66, "250 K": 0.734, "300 K": 0.791, "400 K": 0.868, "500 K": 0.917, "600 K": 0.95}}, "dielectric_response": {"method": "Perturbation theory in r²SCAN+rVV10 by our DFT code, on a shifted 2×2×2 mesh, with the ions' part from the harmonic modes at Γ. One soft mode can dominate that part in a cell.", "known_error": "These weren't themselves checked against measurements. In 356 oxide cells both constants were a median 2% above those of a method in VASP, whose static constant erred by about 25% against measured oxides. That one was 1.6 to 1.8 times too high for five of nine films with much La or Zr, and only 0.4 to 0.6 of the four highest measured constants, those of Nb₂O₅, SrTa₂O₆, LaLuO₃ and a bismuth borate.", "electronic_dielectric_constant": 2.62, "static_dielectric_constant": 5.34, "mean_born_charges_e": {"B": 2.37, "O": -1.77, "Si": 3.43, "Ti": 3.95}}, "run_times": ["r²SCAN+rVV10 relaxation, perturbation theory with a field and Allen–Feldman sums in our DFT code (97 atoms): 409 s on 16 vCPUs (AMD EPYC)."]}